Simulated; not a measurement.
{"series": "Capture at the (+3/+2) level of Sn_In in bixbyite In₂O₃, alone and with a neighbouring defect", "what_changes": "the neighbour", "about": "These values are gathered from the members' own records, and the series may have further members that aren't given here. A pair of members is compared in the methods that have both. The methods disagree on it if two put it in opposite orders, each by more than any stated margin, and it's otherwise too close to tell if one is within that margin. Signs are counted likewise. A percentage is null where the mean size is within the margin. Agreement between methods doesn't show that they're right.", "quantities": [{"quantity": "the level above the valence band, in eV", "methods_and_checks": ["DFT, in supercells of 120 to 224 sites, with the screened hybrid HSE06, r²SCAN with 1/ε∞ of exact exchange (DD-r²SCAN), the middle-range hybrid HISS and plain r²SCAN. Each has its own band edges and its own curves, along the line between the two charges' minima. A small v is a vacancy. HSE06's levels passed their lab check, missing 55 measured ones, mostly in Si, Ge and GaN, by 0.13 eV on average (10% of the gap), while HISS's and r²SCAN's failed it. HSE06's differences within a host missed by 0.14 eV, nearly their own mean size, its only three in oxides were about 0.4 eV too shallow, and no gate oxide or silicon nitride was checked."], "members": [{"member": "Sn_In–v_O", "note": "It lies on site 2 of In's 2 kinds (6 O at a mean 2.19 Å in the crystal). +2 is never the stable charge. Its own record has further notes.", "HSE06": 2.2, "DD-r²SCAN": 2.72, "HISS": 2.91, "r²SCAN": 1.36}, {"member": "N_O–Sn_In", "note": "It lies on site 2 of In's 2 kinds (6 O at a mean 2.19 Å in the crystal). Its own record has further notes.", "HSE06": 1.15, "DD-r²SCAN": 1.67, "HISS": 1.73, "r²SCAN": 0.38}, {"member": "Mo_In–Sn_In", "note": "It lies on site 2 of In's 2 kinds (6 O at a mean 2.19 Å in the crystal) and site 2 of In's 2 kinds (6 O at a mean 2.19 Å in the crystal). Its own record has further notes.", "HSE06": 1.99, "DD-r²SCAN": 2.28, "HISS": 2.24, "r²SCAN": 1.37}], "agreement": {"margin": 0.03, "all methods": {"on_each_member's_sign": {"agree": 3, "disagree": 0}, "on_each_pair's_order": {"agree": 2, "disagree": 0, "too_close_to_tell": 1}}, "DD-r²SCAN against HSE06": {"on_each_member's_sign": {"agree": 3, "disagree": 0}, "on_each_pair's_order": {"agree": 3, "disagree": 0}, "mean_difference": 0.443, "mean_absolute_difference_as_percent_of_the_mean_size": 24.9, "mean_absolute_difference_in_changes_between_members_as_percent_of_their_mean_size": 21.9}, "HISS against HSE06": {"on_each_member's_sign": {"agree": 3, "disagree": 0}, "on_each_pair's_order": {"agree": 3, "disagree": 0}, "mean_difference": 0.513, "mean_absolute_difference_as_percent_of_the_mean_size": 28.8, "mean_absolute_difference_in_changes_between_members_as_percent_of_their_mean_size": 43.8}, "r²SCAN against HSE06": {"on_each_member's_sign": {"agree": 3, "disagree": 0}, "on_each_pair's_order": {"agree": 2, "disagree": 0, "too_close_to_tell": 1}, "mean_difference": -0.743, "mean_absolute_difference_as_percent_of_the_mean_size": 41.8, "mean_absolute_difference_in_changes_between_members_as_percent_of_their_mean_size": 21.0}}}, {"quantity": "the mean of the two charges' relaxation energies, in eV", "methods_and_checks": ["DFT, in supercells of 120 to 224 sites, with the screened hybrid HSE06, r²SCAN with 1/ε∞ of exact exchange (DD-r²SCAN), the middle-range hybrid HISS and plain r²SCAN. Each has its own band edges and its own curves, along the line between the two charges' minima. A small v is a vacancy. These missed their lab check: 20 in HSE06, mostly in GaN, were too large by 0.17 eV on average (53% of their mean), as an offset and not a factor, though changes within a host were good to 28%."], "members": [{"member": "Sn_In–v_O", "note": "It lies on site 2 of In's 2 kinds (6 O at a mean 2.19 Å in the crystal). +2 is never the stable charge. Its own record has further notes. HSE06's, DD-r²SCAN's, HISS's and r²SCAN's rest on an extended curve.", "DD-r²SCAN": 0.65, "HISS": 0.7, "r²SCAN": 0.41}, {"member": "N_O–Sn_In", "note": "It lies on site 2 of In's 2 kinds (6 O at a mean 2.19 Å in the crystal). Its own record has further notes. r²SCAN's rests on an extended curve.", "HSE06": 1.29, "DD-r²SCAN": 1.38, "HISS": 1.47, "r²SCAN": 1.11}, {"member": "Mo_In–Sn_In", "note": "It lies on site 2 of In's 2 kinds (6 O at a mean 2.19 Å in the crystal) and site 2 of In's 2 kinds (6 O at a mean 2.19 Å in the crystal). Its own record has further notes. HSE06's and r²SCAN's rest on an extended curve.", "DD-r²SCAN": 1.12, "HISS": 1.2, "r²SCAN": 0.83}]}, {"quantity": "the classical barrier to capturing an electron, in eV, where the level is in the gap and the curves give one under 2.5", "methods_and_checks": ["DFT, in supercells of 120 to 224 sites, with the screened hybrid HSE06, r²SCAN with 1/ε∞ of exact exchange (DD-r²SCAN), the middle-range hybrid HISS and plain r²SCAN. Each has its own band edges and its own curves, along the line between the two charges' minima. A small v is a vacancy. These missed their lab check: half of 16 in HSE06 were 0.12 to 2.3 eV where the measured activation energy is under 0.09, so a high one doesn't show that the real capture is slow."], "members": [{"member": "Sn_In–v_O", "note": "It lies on site 2 of In's 2 kinds (6 O at a mean 2.19 Å in the crystal). +2 is never the stable charge. Its own record has further notes. HSE06's, DD-r²SCAN's, HISS's and r²SCAN's rest on an extended curve.", "HSE06": 0.0, "DD-r²SCAN": 0.03, "HISS": 0.0, "r²SCAN": 0.0}, {"member": "N_O–Sn_In", "note": "It lies on site 2 of In's 2 kinds (6 O at a mean 2.19 Å in the crystal). Its own record has further notes. HSE06's, DD-r²SCAN's and r²SCAN's rest on an extended curve.", "HSE06": 0.0, "DD-r²SCAN": 0.03, "HISS": 0.02, "r²SCAN": 0.0}, {"member": "Mo_In–Sn_In", "note": "It lies on site 2 of In's 2 kinds (6 O at a mean 2.19 Å in the crystal) and site 2 of In's 2 kinds (6 O at a mean 2.19 Å in the crystal). Its own record has further notes. HSE06's, DD-r²SCAN's, HISS's and r²SCAN's rest on an extended curve.", "HSE06": 0.05, "DD-r²SCAN": 0.0, "HISS": 0.0, "r²SCAN": 0.08}], "agreement": {"margin": 0.03, "all methods": {"on_each_member's_sign": {"agree": 0, "disagree": 0, "too_close_to_tell": 3}, "on_each_pair's_order": {"agree": 0, "disagree": 0, "too_close_to_tell": 3}}, "DD-r²SCAN against HSE06": {"on_each_member's_sign": {"agree": 0, "disagree": 0, "too_close_to_tell": 3}, "on_each_pair's_order": {"agree": 0, "disagree": 0, "too_close_to_tell": 3}, "mean_difference": 0.00333, "mean_absolute_difference_as_percent_of_the_mean_size": null, "mean_absolute_difference_in_changes_between_members_as_percent_of_their_mean_size": 160.0}, "HISS against HSE06": {"on_each_member's_sign": {"agree": 0, "disagree": 0, "too_close_to_tell": 3}, "on_each_pair's_order": {"agree": 0, "disagree": 0, "too_close_to_tell": 3}, "mean_difference": -0.01, "mean_absolute_difference_as_percent_of_the_mean_size": null, "mean_absolute_difference_in_changes_between_members_as_percent_of_their_mean_size": 140.0}, "r²SCAN against HSE06": {"on_each_member's_sign": {"agree": 1, "disagree": 0, "too_close_to_tell": 2}, "on_each_pair's_order": {"agree": 2, "disagree": 0, "too_close_to_tell": 1}, "mean_difference": 0.01, "mean_absolute_difference_as_percent_of_the_mean_size": null, "mean_absolute_difference_in_changes_between_members_as_percent_of_their_mean_size": 60.0}}}, {"quantity": "the classical barrier to capturing a hole, in eV, where the level is in the gap and the curves give one under 2.5", "methods_and_checks": ["DFT, in supercells of 120 to 224 sites, with the screened hybrid HSE06, r²SCAN with 1/ε∞ of exact exchange (DD-r²SCAN), the middle-range hybrid HISS and plain r²SCAN. Each has its own band edges and its own curves, along the line between the two charges' minima. A small v is a vacancy. These missed their lab check: half of 16 in HSE06 were 0.12 to 2.3 eV where the measured activation energy is under 0.09, so a high one doesn't show that the real capture is slow."], "members": [{"member": "Sn_In–v_O", "note": "It lies on site 2 of In's 2 kinds (6 O at a mean 2.19 Å in the crystal). +2 is never the stable charge. Its own record has further notes."}, {"member": "N_O–Sn_In", "note": "It lies on site 2 of In's 2 kinds (6 O at a mean 2.19 Å in the crystal). Its own record has further notes.", "HSE06": 0.0, "DD-r²SCAN": 0.03, "HISS": 0.02}, {"member": "Mo_In–Sn_In", "note": "It lies on site 2 of In's 2 kinds (6 O at a mean 2.19 Å in the crystal) and site 2 of In's 2 kinds (6 O at a mean 2.19 Å in the crystal). Its own record has further notes. HSE06's, DD-r²SCAN's, HISS's and r²SCAN's rest on an extended curve.", "r²SCAN": 0.07}]}]}